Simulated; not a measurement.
{"formula": "Ca4BiSbS", "space_group": "I4mm", "property": "spin–orbit splittings at the band edges", "method": {"name": "r²SCAN with spin–orbit coupling", "program": "dft", "known_error": "In our tests on 11 semiconductors with no atom heavier than tellurium, r²SCAN's split-off energies were typically 5% under the measured ones (in Carrier and Wei, arXiv:cond-mat/0403409), while its gaps are usually too narrow, and its spin splittings have had only one test against measurement (Sakano et al., arXiv:1205.3005)."}, "notes": ["The bands, and so the gap, were made self-consistent with spin–orbit coupling, with no atom moved.", "Coordinates of k are in the reciprocal axes of the conventional cell.", "The remaining notes are on the crystal's structure and ground state.", "Without spin–orbit coupling, the gap in r²SCAN+rVV10 of a compound of Pb, Bi or Po can be far wider than the real one, as it is in PbTe and Bi₂Te₃.", "With spin–orbit coupling a gap in r²SCAN+rVV10 is usually too narrow, so it needn't be nearer the real one than the gap without."], "caution": "Some of these results are doubtful; see the notes after them.", "values": {"r²SCAN_gap_without_the_coupling_eV": 1.12, "r²SCAN_gap_with_the_coupling_eV": 0.82, "valence_top_at": "near k = (0.01, 0.01, 0)", "conduction_bottom_at": "zone-boundary point k = (0, 0, 1)", "valence_spin_splitting_meV": 20, "valence_spin_splitting_coefficient_α_eV_Å": 0.45, "conduction_spin_splitting_meV": 0, "conduction_spin_splitting_coefficient_α_eV_Å": "under 0.05"}, "structure": {"cell": {"a": 5.139, "c": 16.438}, "sites": [["Ca", "2a", 0, 0, 0], ["Ca", "2a", 0, 0, 0.3494], ["Ca", "4b", 0, 0.5, 0.1721], ["Bi", "2a", 0, 0, 0.8096], ["Sb", "2a", 0, 0, 0.539], ["S", "2a", 0, 0, 0.1741]], "relaxed_in": "r²SCAN+rVV10", "starting_structure": "a calculated one from the Open Quantum Materials Database"}, "ground_state": {"method": "r²SCAN+rVV10", "program": "dft", "energy_above_hull_meV_per_atom": 81, "magnetic_order": "none"}, "notes_on_the_results": {"notes": ["Without the coupling, the valence edge at Γ has three levels within 201 meV. With it, the second pair of levels there lies 127 meV lower than the first, and the third 1.17 eV lower. The closest fit to one threefold level has a split-off energy of 1.10 eV. That doesn't count as a value, since without the coupling another level lies 1.00 eV lower, and the coupling here may be strong enough to mingle the two.", "Without the coupling, the conduction edge at the zone-boundary point k = (0, 0, 1) has three levels within 265 meV. With it, the second pair of levels there lies 139 meV higher than the first, and the third 269 meV higher. The closest fit to one threefold level has a split-off energy of 54 meV. That doesn't count as a value, since unrelated levels can fit an energy so far under their spread by chance.", "Spins at the valence edge: the band's two branches lie 20 meV apart. The edge lies 0.024 Å⁻¹ from Γ, where time reversal makes them meet, and 4.0 meV higher than the band there. Near Γ they part by 2αk, with a linear coefficient α of 0.45 eV Å across [0 0 1] and next to nothing along it. The spins circle round the point at right angles to k, in Rashba's pattern. Their component along any one axis makes up at most 50% of their squared length, with each direction of k weighted by its splitting squared. Rashba's pattern makes up 100% of the spins' squared length, with the same weights.", "Spins at the conduction edge: the band's two branches lie within 1 meV of each other. Near the zone-boundary point k = (0, 0, 1) they have no splitting that is linear in k, or one with a coefficient under 0.05 eV Å."]}, "run_times": {"this_property": ["r²SCAN single point, 2 runs (7 atoms): 6 s (75 k-points) and 13 s (200 k-points) on 4 vCPUs (AMD EPYC).", "r²SCAN single point with band energies, 2 runs (7 atoms, 75 k-points): 7 s (bands at 12 k-points) and 19 s (bands at 49 k-points) on 4 vCPUs (AMD EPYC).", "r²SCAN+SOC single point with band energies (7 atoms, 75 k-points, with a search for the band edges over many further k-points): 21 s on 16 vCPUs (AMD EPYC).", "Together these used 8.6 vCPU-minutes."]}}